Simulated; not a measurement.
{"formula": "LaRu2Zn3", "space_group": "P6/mmm", "property": "relaxed structure and formation energy", "method": {"name": "r²SCAN", "program": "dft", "known_error": "On alloys and other crystals with few anions or none in our tests, it missed measured formation enthalpies by 0.05 eV per atom and volumes by 1.5% on average. Its competing phases and elements may have used any of our builds. Put on one zero, their energies agreed within 0.13 meV per atom in nine of ten, but about one magnetic run in fifty ended in another state."}, "notes": ["A learned potential took the relaxation's first steps, and DFT finished it. No distortion of lower symmetry was looked for, except any that an order of spins or orbitals brings, so the crystal may be unstable against one.", "The hull is built from a list of measured and predicted phases of these elements, in the same method. Most of those were relaxed by a learned potential and then loosely by DFT, which in a few left the potential's cell as it was.", "In our tests the cohesive energies of 22 transition metals missed by 0.4 eV per atom on average, and a compound carries its elements' errors in proportion.", "The states at the Fermi level are averaged over about 0.1 eV.", "The formation energy is relative to double hcp La, hcp Ru and hcp Zn.", "Our list of phases has no other structure of this formula, so none was compared."], "structure": {"cell": {"a": 5.273, "c": 4.264}, "sites": [["La", "1a", 0, 0, 0], ["Ru", "2c", "1/3", "2/3", 0], ["Zn", "3g", 0.5, 0, 0.5]], "relaxed_in": "r²SCAN", "before_relaxation": {"source": "a calculated one from the Alexandria database", "space_group": "P6/mmm", "cell": {"a": 5.31, "c": 4.321}, "sites": [["La", "1a", 0, 0, 0], ["Ru", "2c", "1/3", "2/3", 0], ["Zn", "3g", 0.5, 0, 0.5]]}}, "values": {"formation_energy_eV_per_atom": -0.194, "energy_above_hull_meV_per_atom": 90, "cohesive_energy_eV_per_atom": 3.68, "band_gap_eV": 0.0, "states_at_fermi_level_per_eV_per_atom": 0.64, "unenhanced_sommerfeld_coefficient_mJ_per_K2_per_mol_of_atoms": 1.51, "density_g_per_cm3": 8.69, "volume_Å3_per_atom": 17.11, "magnetic_order": "none", "dimensions_of_bonding": 3, "is_polar": false, "nearest_neighbours_Å": {"Ru–Zn": 2.62, "La–Ru": 3.04}, "neighbours": {"La": "6 Ru at 3.04 Å and 12 Zn at 3.39 Å", "Ru": "6 Zn at 2.62 Å, 3 Ru at 3.04 Å and 3 La at 3.04 Å", "Zn": "4 Ru at 2.62 Å, 4 Zn at 2.64 Å and 4 La at 3.39 Å [icosahedron]"}, "lowest_mixture_of_other_formulas": [{"formula": "LaRuZn2", "space_group": "Pnma", "share_of_atoms": 0.667, "formation_energy_eV_per_atom": -0.367, "structure_is_by_analogy": true}, {"formula": "RuZn3", "space_group": "I4/mmm", "share_of_atoms": 0.222, "formation_energy_eV_per_atom": -0.175, "structure_is_from": "the Materials Project"}, {"formula": "Ru", "share_of_atoms": 0.111}], "energy_above_that_mixture_meV_per_atom": 90}, "notes_on_the_results": {"notes": ["No lower state came from starting with parallel or opposed spins."]}, "run_times": {"relaxation_and_ground_state": ["The learned potential PET-MAD, first guess at the structure, which DFT may not use (6 atoms): 15 s on 4 vCPUs (AMD EPYC).", "r²SCAN single point, 12 runs: from 5 s (6 atoms, 384 k-points, light settings) to 25 s (12 atoms, 192 k-points, spin-polarised, light settings) on 4 vCPUs, summing to 2.5 min.", "r²SCAN relaxation (6 atoms, 441 k-points, 6 steps): 11 s on 4 vCPUs (AMD EPYC).", "r²SCAN single point with band energies (6 atoms, 576 k-points, bands at 209 k-points): 11 s on 4 vCPUs (AMD EPYC).", "Together these used 13 vCPU-minutes."]}}